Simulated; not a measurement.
{"formula": "AgSbS2", "space_group": "P2/c", "property": "spin–orbit splittings at the band edges", "method": {"name": "r²SCAN with spin–orbit coupling", "program": "dft", "known_error": "In our tests on 11 semiconductors with no atom heavier than tellurium, r²SCAN's split-off energies were typically 5% under the measured ones (in Carrier and Wei, arXiv:cond-mat/0403409), while its gaps are usually too narrow, and its spin splittings have had only one test against measurement (Sakano et al., arXiv:1205.3005)."}, "notes": ["The bands, and so the gap, were made self-consistent with spin–orbit coupling, with no atom moved.", "The crystal has an inversion, which with time reversal keeps every level twofold, so no band's spins are split.", "Coordinates of k are in the reciprocal axes of the conventional cell.", "The remaining notes are on the crystal's structure and ground state.", "r²SCAN puts Cu's and Ag's filled d levels too high, so such a compound's gap is typically 0.6 to 1.1 eV too narrow, and can close."], "caution": "The crystal's structure or ground state is in some doubt; see the notes after the results.", "structure": {"cell": {"a": 5.667, "b": 5.777, "c": 12.194, "beta": 116.35}, "sites": [["Ag", "4g", 0.1257, 0.2238, 0.1271], ["Sb", "4g", 0.3909, 0.2622, 0.8772], ["S", "4g", 0.1754, 0.2365, 0.6244], ["S", "4g", 0.3606, 0.3137, 0.3703]], "relaxed_in": "r²SCAN", "starting_structure": "a calculated one from the Alexandria database"}, "values": {"r²SCAN_gap_without_the_coupling_eV": 0.88, "r²SCAN_gap_with_the_coupling_eV": 0.85, "valence_top_at": "near k = (0.42, 0.47, −0.4)", "conduction_bottom_at": "near k = (0.46, 0.5, −0.58)", "valence_spin_splitting_meV": 0, "valence_spin_splitting_coefficient_α_eV_Å": 0, "conduction_spin_splitting_meV": 0, "conduction_spin_splitting_coefficient_α_eV_Å": 0}, "measured": ["Measured on AgSbS2 (phase not stated): band gap 1.72 eV.", "Measured on AgSbS2 (phase not stated): band gap 1.73 eV."], "ground_state": {"method": "r²SCAN", "program": "dft", "energy_above_hull_meV_per_atom": 32, "magnetic_order": "none"}, "notes_on_the_results": {"notes": ["Without the coupling, neither edge is a threefold level that lies clear of the other bands, so no split-off energy is given.", "The remaining notes are on the crystal's structure and ground state.", "The crystal lies 32 meV per atom above another structure of this formula, a measured one (COD 9002733) in space group C2/c."]}, "run_times": {"this_property": ["r²SCAN+SOC single point with band energies (16 atoms, 36 k-points, with a search for the band edges over many further k-points): 33 s on 16 vCPUs (Intel Xeon)."]}}